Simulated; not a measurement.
{"series": "Responses to fields and strains: AlN with n Sb on cation sites, in a cell of 48 formula units, stress-free", "what_changes": "the number n", "about": "These values are gathered from the members' own records, and the series may have further members that aren't given here. A pair of members is compared in the methods that have both. The methods disagree on it if two put it in opposite orders, each by more than any stated margin, and it's otherwise too close to tell if one is within that margin. Signs are counted likewise. A percentage is null where the mean size is within the margin. Agreement between methods doesn't show that they're right.", "quantities": [{"quantity": "the wurtzite phase's static permittivity along c", "methods_and_checks": ["DFT, for one domain at 0 K, from structures that the learned potential PET-MAD proposed. Each functional has its own relaxations. Against measurements, the static permittivity of stress-free cells in r²SCAN+rVV10 had errors of −35 to +15% (9 values) in AlN and its alloys."], "members": [{"member": "n = 0 (Al48N48)", "r²SCAN+rVV10": 9.15, "r²SCAN": 9.17, "PBEsol": 9.79, "LDA": 9.53, "HSE06": 9.15}, {"member": "n = 2 (Al46Sb2N48)", "r²SCAN+rVV10": 10.95, "r²SCAN": 10.95, "PBEsol": 12.43, "LDA": 12.06, "HSE06": 10.6}, {"member": "n = 4 (Al44Sb4N48)", "r²SCAN+rVV10": 12.22, "r²SCAN": 12.24, "PBEsol": 13.56, "LDA": 13.17, "HSE06": 11.85}, {"member": "n = 8 (Al40Sb8N48)", "note": "Its own record lists a doubt. In PBEsol and LDA the wurtzite phase's gap is under 0.6 eV, where a functional's error in the gap can weigh heavily on the responses.", "r²SCAN+rVV10": 18.22, "r²SCAN": 18.47, "PBEsol": 21.01, "LDA": 20.45, "HSE06": 17.39}, {"member": "n = 12 (Al36Sb12N48)", "r²SCAN+rVV10": 18.45, "r²SCAN": 18.17, "PBEsol": 20.94, "LDA": 20.39, "HSE06": 17.43}, {"member": "n = 16 (Al32Sb16N48)", "note": "Its own record lists a doubt. In r²SCAN+rVV10, r²SCAN, PBEsol and LDA the wurtzite phase's gap is under 0.6 eV, where a functional's error in the gap can weigh heavily on the responses. The wurtzite phase's ions don't respond linearly to fields of ±1 MV/cm in r²SCAN+rVV10, so its linear values may hold only for much smaller ones.", "r²SCAN+rVV10": 28.16, "r²SCAN": 27.95, "PBEsol": 33.1, "LDA": 32.61, "HSE06": 24.36}], "agreement": {"margin": 0.05, "all methods": {"on_each_member's_sign": {"agree": 6, "disagree": 0}, "on_each_pair's_order": {"agree": 14, "disagree": 1}}, "r²SCAN against r²SCAN+rVV10": {"on_each_member's_sign": {"agree": 6, "disagree": 0}, "on_each_pair's_order": {"agree": 14, "disagree": 1}, "mean_difference": -0.0333, "mean_absolute_difference_as_percent_of_the_mean_size": 0.8, "mean_absolute_difference_in_changes_between_members_as_percent_of_their_mean_size": 2.7}, "PBEsol against r²SCAN+rVV10": {"on_each_member's_sign": {"agree": 6, "disagree": 0}, "on_each_pair's_order": {"agree": 14, "disagree": 1}, "mean_difference": 2.28, "mean_absolute_difference_as_percent_of_the_mean_size": 14.1, "mean_absolute_difference_in_changes_between_members_as_percent_of_their_mean_size": 21.7}, "LDA against r²SCAN+rVV10": {"on_each_member's_sign": {"agree": 6, "disagree": 0}, "on_each_pair's_order": {"agree": 14, "disagree": 1}, "mean_difference": 1.84, "mean_absolute_difference_as_percent_of_the_mean_size": 11.4, "mean_absolute_difference_in_changes_between_members_as_percent_of_their_mean_size": 20.3}, "HSE06 against r²SCAN+rVV10": {"on_each_member's_sign": {"agree": 6, "disagree": 0}, "on_each_pair's_order": {"agree": 14, "disagree": 0, "too_close_to_tell": 1}, "mean_difference": -1.06, "mean_absolute_difference_as_percent_of_the_mean_size": 6.6, "mean_absolute_difference_in_changes_between_members_as_percent_of_their_mean_size": 17.4}}}, {"quantity": "the wurtzite phase's e33, in C/m²", "methods_and_checks": ["DFT, for one domain at 0 K, from structures that the learned potential PET-MAD proposed. Each functional has its own relaxations. Against measurements, the constants e of stress-free cells in r²SCAN+rVV10 had errors of −13 to +24% (14 values) in AlN and its alloys."], "members": [{"member": "n = 0 (Al48N48)", "r²SCAN+rVV10": 1.51, "r²SCAN": 1.46, "PBEsol": 1.59, "LDA": 1.64, "HSE06": 1.53}, {"member": "n = 2 (Al46Sb2N48)", "r²SCAN+rVV10": 1.07, "r²SCAN": 1.02, "PBEsol": 1.13, "LDA": 1.2, "HSE06": 1.11}, {"member": "n = 4 (Al44Sb4N48)", "r²SCAN+rVV10": 0.81, "r²SCAN": 0.74, "PBEsol": 0.9, "LDA": 0.97, "HSE06": 0.84}, {"member": "n = 8 (Al40Sb8N48)", "note": "Its own record lists a doubt. In PBEsol and LDA the wurtzite phase's gap is under 0.6 eV, where a functional's error in the gap can weigh heavily on the responses.", "r²SCAN+rVV10": 0.9, "r²SCAN": 0.85, "PBEsol": 0.97, "LDA": 1.02, "HSE06": 1.03}, {"member": "n = 12 (Al36Sb12N48)", "r²SCAN+rVV10": 0.17, "r²SCAN": 0.13, "PBEsol": 0.17, "LDA": 0.23, "HSE06": 0.27}, {"member": "n = 16 (Al32Sb16N48)", "note": "Its own record lists a doubt. In r²SCAN+rVV10, r²SCAN, PBEsol and LDA the wurtzite phase's gap is under 0.6 eV, where a functional's error in the gap can weigh heavily on the responses. The wurtzite phase's ions don't respond linearly to fields of ±1 MV/cm in r²SCAN+rVV10, so its linear values may hold only for much smaller ones.", "r²SCAN+rVV10": 0.88, "r²SCAN": 0.69, "PBEsol": 1.18, "LDA": 1.3, "HSE06": 0.64}], "agreement": {"margin": 0.015, "all methods": {"on_each_member's_sign": {"agree": 6, "disagree": 0}, "on_each_pair's_order": {"agree": 12, "disagree": 3}}, "r²SCAN against r²SCAN+rVV10": {"on_each_member's_sign": {"agree": 6, "disagree": 0}, "on_each_pair's_order": {"agree": 14, "disagree": 1}, "mean_difference": -0.075, "mean_absolute_difference_as_percent_of_the_mean_size": 8.4, "mean_absolute_difference_in_changes_between_members_as_percent_of_their_mean_size": 10.8}, "PBEsol against r²SCAN+rVV10": {"on_each_member's_sign": {"agree": 6, "disagree": 0}, "on_each_pair's_order": {"agree": 13, "disagree": 2}, "mean_difference": 0.1, "mean_absolute_difference_as_percent_of_the_mean_size": 11.2, "mean_absolute_difference_in_changes_between_members_as_percent_of_their_mean_size": 21.3}, "LDA against r²SCAN+rVV10": {"on_each_member's_sign": {"agree": 6, "disagree": 0}, "on_each_pair's_order": {"agree": 13, "disagree": 2}, "mean_difference": 0.17, "mean_absolute_difference_as_percent_of_the_mean_size": 19.1, "mean_absolute_difference_in_changes_between_members_as_percent_of_their_mean_size": 25.6}, "HSE06 against r²SCAN+rVV10": {"on_each_member's_sign": {"agree": 6, "disagree": 0}, "on_each_pair's_order": {"agree": 14, "disagree": 1}, "mean_difference": 0.0133, "mean_absolute_difference_as_percent_of_the_mean_size": 10.5, "mean_absolute_difference_in_changes_between_members_as_percent_of_their_mean_size": 28.0}}}, {"quantity": "the wurtzite phase's d33 with its plane clamped, in pm/V", "methods_and_checks": ["DFT, for one domain at 0 K, from structures that the learned potential PET-MAD proposed. Each functional has its own relaxations. Against measurements, the constants d of stress-free cells in r²SCAN+rVV10 had errors of −22 to +28% (9 values) in AlN and its alloys."], "members": [{"member": "n = 0 (Al48N48)", "r²SCAN+rVV10": 3.92, "r²SCAN": 3.81, "PBEsol": 4.48, "LDA": 4.43, "HSE06": 4.02}, {"member": "n = 2 (Al46Sb2N48)", "r²SCAN+rVV10": 2.94, "r²SCAN": 2.8, "PBEsol": 3.35, "LDA": 3.38, "HSE06": 3.07}, {"member": "n = 4 (Al44Sb4N48)", "r²SCAN+rVV10": 2.32, "r²SCAN": 2.13, "PBEsol": 2.78, "LDA": 2.84, "HSE06": 2.4}, {"member": "n = 8 (Al40Sb8N48)", "note": "Its own record lists a doubt. In PBEsol and LDA the wurtzite phase's gap is under 0.6 eV, where a functional's error in the gap can weigh heavily on the responses.", "r²SCAN+rVV10": 2.72, "r²SCAN": 2.6, "PBEsol": 3.18, "LDA": 3.2, "HSE06": 3.11}, {"member": "n = 12 (Al36Sb12N48)", "r²SCAN+rVV10": 0.57, "r²SCAN": 0.43, "PBEsol": 0.61, "LDA": 0.77, "HSE06": 0.88}, {"member": "n = 16 (Al32Sb16N48)", "note": "Its own record lists a doubt. In r²SCAN+rVV10, r²SCAN, PBEsol and LDA the wurtzite phase's gap is under 0.6 eV, where a functional's error in the gap can weigh heavily on the responses. The wurtzite phase's ions don't respond linearly to fields of ±1 MV/cm in r²SCAN+rVV10, so its linear values may hold only for much smaller ones.", "r²SCAN+rVV10": 3.37, "r²SCAN": 2.68, "PBEsol": 4.77, "LDA": 4.97, "HSE06": 2.41}], "agreement": {"margin": 0.05, "all methods": {"on_each_member's_sign": {"agree": 6, "disagree": 0}, "on_each_pair's_order": {"agree": 10, "disagree": 3, "too_close_to_tell": 2}}, "r²SCAN against r²SCAN+rVV10": {"on_each_member's_sign": {"agree": 6, "disagree": 0}, "on_each_pair's_order": {"agree": 14, "disagree": 1}, "mean_difference": -0.232, "mean_absolute_difference_as_percent_of_the_mean_size": 8.8, "mean_absolute_difference_in_changes_between_members_as_percent_of_their_mean_size": 15.5}, "PBEsol against r²SCAN+rVV10": {"on_each_member's_sign": {"agree": 6, "disagree": 0}, "on_each_pair's_order": {"agree": 14, "disagree": 1}, "mean_difference": 0.555, "mean_absolute_difference_as_percent_of_the_mean_size": 21.0, "mean_absolute_difference_in_changes_between_members_as_percent_of_their_mean_size": 36.0}, "LDA against r²SCAN+rVV10": {"on_each_member's_sign": {"agree": 6, "disagree": 0}, "on_each_pair's_order": {"agree": 14, "disagree": 1}, "mean_difference": 0.625, "mean_absolute_difference_as_percent_of_the_mean_size": 23.7, "mean_absolute_difference_in_changes_between_members_as_percent_of_their_mean_size": 36.1}, "HSE06 against r²SCAN+rVV10": {"on_each_member's_sign": {"agree": 6, "disagree": 0}, "on_each_pair's_order": {"agree": 11, "disagree": 2, "too_close_to_tell": 2}, "mean_difference": 0.00833, "mean_absolute_difference_as_percent_of_the_mean_size": 12.4, "mean_absolute_difference_in_changes_between_members_as_percent_of_their_mean_size": 37.1}}}, {"quantity": "the wurtzite phase's thickness coupling kt², in %", "methods_and_checks": ["DFT, for one domain at 0 K, from structures that the learned potential PET-MAD proposed. Each functional has its own relaxations. Against measurements, the coupling of stress-free cells in r²SCAN+rVV10 had errors of −4 to +94% (7 values) in AlN and its alloys."], "members": [{"member": "n = 0 (Al48N48)", "r²SCAN+rVV10": 6.8, "r²SCAN": 6.4, "PBEsol": 7.6, "LDA": 7.9, "HSE06": 7.1}, {"member": "n = 2 (Al46Sb2N48)", "r²SCAN+rVV10": 3.2, "r²SCAN": 2.9, "PBEsol": 3.3, "LDA": 3.6, "HSE06": 3.5}, {"member": "n = 4 (Al44Sb4N48)", "r²SCAN+rVV10": 1.7, "r²SCAN": 1.4, "PBEsol": 2.1, "LDA": 2.3, "HSE06": 1.9}, {"member": "n = 8 (Al40Sb8N48)", "note": "Its own record lists a doubt. In PBEsol and LDA the wurtzite phase's gap is under 0.6 eV, where a functional's error in the gap can weigh heavily on the responses.", "r²SCAN+rVV10": 1.5, "r²SCAN": 1.3, "PBEsol": 1.6, "LDA": 1.8, "HSE06": 2.0}, {"member": "n = 12 (Al36Sb12N48)", "r²SCAN+rVV10": 0.1, "r²SCAN": 0.0, "PBEsol": 0.1, "LDA": 0.1, "HSE06": 0.2}, {"member": "n = 16 (Al32Sb16N48)", "note": "Its own record lists a doubt. In r²SCAN+rVV10, r²SCAN, PBEsol and LDA the wurtzite phase's gap is under 0.6 eV, where a functional's error in the gap can weigh heavily on the responses. The wurtzite phase's ions don't respond linearly to fields of ±1 MV/cm in r²SCAN+rVV10, so its linear values may hold only for much smaller ones.", "r²SCAN+rVV10": 1.2, "r²SCAN": 0.7, "PBEsol": 1.9, "LDA": 2.2, "HSE06": 0.7}], "agreement": {"margin": 0.15, "all methods": {"on_each_member's_sign": {"agree": 5, "disagree": 0, "too_close_to_tell": 1}, "on_each_pair's_order": {"agree": 12, "disagree": 1, "too_close_to_tell": 2}}, "r²SCAN against r²SCAN+rVV10": {"on_each_member's_sign": {"agree": 5, "disagree": 0, "too_close_to_tell": 1}, "on_each_pair's_order": {"agree": 14, "disagree": 0, "too_close_to_tell": 1}, "mean_difference": -0.3, "mean_absolute_difference_as_percent_of_the_mean_size": 12.4, "mean_absolute_difference_in_changes_between_members_as_percent_of_their_mean_size": 6.5}, "PBEsol against r²SCAN+rVV10": {"on_each_member's_sign": {"agree": 5, "disagree": 0, "too_close_to_tell": 1}, "on_each_pair's_order": {"agree": 14, "disagree": 1}, "mean_difference": 0.35, "mean_absolute_difference_as_percent_of_the_mean_size": 14.5, "mean_absolute_difference_in_changes_between_members_as_percent_of_their_mean_size": 15.4}, "LDA against r²SCAN+rVV10": {"on_each_member's_sign": {"agree": 5, "disagree": 0, "too_close_to_tell": 1}, "on_each_pair's_order": {"agree": 13, "disagree": 1, "too_close_to_tell": 1}, "mean_difference": 0.567, "mean_absolute_difference_as_percent_of_the_mean_size": 23.4, "mean_absolute_difference_in_changes_between_members_as_percent_of_their_mean_size": 19.6}, "HSE06 against r²SCAN+rVV10": {"on_each_member's_sign": {"agree": 5, "disagree": 0, "too_close_to_tell": 1}, "on_each_pair's_order": {"agree": 14, "disagree": 0, "too_close_to_tell": 1}, "mean_difference": 0.15, "mean_absolute_difference_as_percent_of_the_mean_size": 13.1, "mean_absolute_difference_in_changes_between_members_as_percent_of_their_mean_size": 14.4}}}, {"quantity": "the wurtzite phase's C33, in GPa", "methods_and_checks": ["DFT, for one domain at 0 K, from structures that the learned potential PET-MAD proposed. Each functional has its own relaxations. Against measurements, the stiffness of stress-free cells in r²SCAN+rVV10 had errors of −16 to +14% (19 values) in AlN and its alloys."], "members": [{"member": "n = 0 (Al48N48)", "r²SCAN+rVV10": 384.0, "r²SCAN": 384.0, "PBEsol": 354.0, "LDA": 371.0, "HSE06": 381.0}, {"member": "n = 2 (Al46Sb2N48)", "r²SCAN+rVV10": 365.0, "r²SCAN": 364.0, "PBEsol": 338.0, "LDA": 354.0, "HSE06": 363.0}, {"member": "n = 4 (Al44Sb4N48)", "r²SCAN+rVV10": 351.0, "r²SCAN": 348.0, "PBEsol": 325.0, "LDA": 341.0, "HSE06": 348.0}, {"member": "n = 8 (Al40Sb8N48)", "note": "Its own record lists a doubt. In PBEsol and LDA the wurtzite phase's gap is under 0.6 eV, where a functional's error in the gap can weigh heavily on the responses.", "r²SCAN+rVV10": 330.0, "r²SCAN": 326.0, "PBEsol": 303.0, "LDA": 319.0, "HSE06": 332.0}, {"member": "n = 12 (Al36Sb12N48)", "r²SCAN+rVV10": 302.0, "r²SCAN": 299.0, "PBEsol": 279.0, "LDA": 293.0, "HSE06": 306.0}, {"member": "n = 16 (Al32Sb16N48)", "note": "Its own record lists a doubt. In r²SCAN+rVV10, r²SCAN, PBEsol and LDA the wurtzite phase's gap is under 0.6 eV, where a functional's error in the gap can weigh heavily on the responses. The wurtzite phase's ions don't respond linearly to fields of ±1 MV/cm in r²SCAN+rVV10, so its linear values may hold only for much smaller ones.", "r²SCAN+rVV10": 263.0, "r²SCAN": 258.0, "PBEsol": 247.0, "LDA": 261.0, "HSE06": 265.0}], "agreement": {"margin": 1.5, "all methods": {"on_each_member's_sign": {"agree": 6, "disagree": 0}, "on_each_pair's_order": {"agree": 15, "disagree": 0}}, "r²SCAN against r²SCAN+rVV10": {"on_each_member's_sign": {"agree": 6, "disagree": 0}, "on_each_pair's_order": {"agree": 15, "disagree": 0}, "mean_difference": -2.67, "mean_absolute_difference_as_percent_of_the_mean_size": 0.8, "mean_absolute_difference_in_changes_between_members_as_percent_of_their_mean_size": 4.2}, "PBEsol against r²SCAN+rVV10": {"on_each_member's_sign": {"agree": 6, "disagree": 0}, "on_each_pair's_order": {"agree": 15, "disagree": 0}, "mean_difference": -24.8, "mean_absolute_difference_as_percent_of_the_mean_size": 7.5, "mean_absolute_difference_in_changes_between_members_as_percent_of_their_mean_size": 10.2}, "LDA against r²SCAN+rVV10": {"on_each_member's_sign": {"agree": 6, "disagree": 0}, "on_each_pair's_order": {"agree": 15, "disagree": 0}, "mean_difference": -9.33, "mean_absolute_difference_as_percent_of_the_mean_size": 2.8, "mean_absolute_difference_in_changes_between_members_as_percent_of_their_mean_size": 7.6}, "HSE06 against r²SCAN+rVV10": {"on_each_member's_sign": {"agree": 6, "disagree": 0}, "on_each_pair's_order": {"agree": 15, "disagree": 0}, "mean_difference": 0.0, "mean_absolute_difference_as_percent_of_the_mean_size": 0.8, "mean_absolute_difference_in_changes_between_members_as_percent_of_their_mean_size": 6.6}}}]}